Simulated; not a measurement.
{"formula": "Rb4GaBr5", "space_group": "I4", "property": "effective masses", "method": {"name": "r²SCAN+rVV10 without spin–orbit coupling or phonons, as the bare bands' conductivity masses, averaged over each edge's carriers at 300 K", "program": "The DFT code and BoltzTraP2 26.3.1", "known_error": "In our tests against HSE06 with spin–orbit coupling, r²SCAN's mean masses were 8% off for the electrons of 12 semiconductors and 13% off for the holes of nine, which were mostly too light."}, "notes": ["A carrier's mass is the harmonic mean over directions.", "The distance to the next band is the least at one k-point, among the states within 0.1 eV of the edge.", "Values are capped at 50 mₑ. A heavier mass is only rough, and the interpolation's noise can make it far too light.", "Coordinates of k are in the reciprocal axes of the conventional cell.", "The remaining notes are on the crystal's structure and ground state.", "The gap of a halide in r²SCAN+rVV10 is typically 25 to 35% too narrow, by our tests."], "structure": {"cell": {"a": 10.597, "c": 6.799}, "sites": [["Rb", "8c", 0.0966, 0.2971, 0], ["Ga", "2a", 0, 0, 0.5104], ["Br", "2a", 0, 0, 0.1099], ["Br", "8c", 0.0952, 0.2894, 0.5003]], "relaxed_in": "r²SCAN+rVV10", "starting_structure": "a calculated one from the Alexandria database"}, "values": {"electron_mass_mₑ": 0.71, "electron_masses_by_direction_mₑ": {"in the ab plane": "over 50", "along c": 0.24}, "electron_density_of_states_mass_mₑ": 5.6, "effective_density_of_conduction_states_at_300_K_per_cm3": 3.3e+20, "conduction_bottom_at": "zone-boundary point k = (0.5, 0, 0.5)", "distance_to_the_next_conduction_band_eV": 0.33, "hole_mass_mₑ": 1.9, "hole_masses_by_direction_mₑ": {"in the ab plane": 21, "along c": 0.68}, "hole_density_of_states_mass_mₑ": 5.3, "effective_density_of_valence_states_at_300_K_per_cm3": 3.1e+20, "valence_top_at": "zone-boundary point k = (0.5, 0.5, 0.5)", "distance_to_the_next_valence_band_eV": 1.19}, "ground_state": {"method": "r²SCAN+rVV10", "program": "dft", "energy_above_hull_meV_per_atom": 63, "magnetic_order": "none"}, "notes_on_the_results": {"notes": ["Electrons, whose edge lies at the zone-boundary point k = (0.5, 0, 0.5): 87 mₑ in the ab plane and 0.24 along c, with a harmonic mean of 0.71. Their density-of-states mass, with all bands and valleys, is 5.61 mₑ. At the edge's own wavevector, the next band lies 0.48 eV higher. Among the states within 0.1 eV of the edge, that vertical distance falls to about 0.33 eV."]}, "run_times": {"this_property": ["r²SCAN+rVV10 single point with band energies, 2 runs (10 atoms, 32 k-points): 13 s (bands at 1 k-point) and 25 s (bands at 28 k-points) on 4 vCPUs (Intel Xeon).", "r²SCAN+rVV10 single point with band energies, 5 runs (10 atoms, 32 k-points): from 17 s (bands at 167 k-points) to 29 s (bands at 320 k-points) on 16 vCPUs (Intel Xeon), summing to 1.9 min.", "BoltzTraP2, band interpolation and Boltzmann transport (10 atoms, 4 bands, 688 irreducible k-points): 12 s on 4 vCPUs (Intel Xeon).", "Together these used 33 vCPU-minutes."]}}